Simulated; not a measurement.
{"formula": "KAcSnS4", "space_group": "P2_1/m", "property": "spin–orbit splittings at the band edges", "method": {"name": "r²SCAN with spin–orbit coupling", "program": "dft", "known_error": "In our tests on 11 semiconductors with no atom heavier than tellurium, r²SCAN's split-off energies were typically 5% under the measured ones (in Carrier and Wei, arXiv:cond-mat/0403409), while its gaps are usually too narrow, and its spin splittings have had only one test against measurement (Sakano et al., arXiv:1205.3005)."}, "notes": ["The bands, and so the gap, were made self-consistent with spin–orbit coupling, with no atom moved.", "The crystal has an inversion, which with time reversal keeps every level twofold, so no band's spins are split.", "Coordinates of k are in the reciprocal axes of the conventional cell.", "The remaining notes are on the crystal's structure and ground state.", "The gap in r²SCAN+rVV10 is typically 20 to 30% too narrow, by our tests."], "values": {"r²SCAN_gap_without_the_coupling_eV": 2.66, "r²SCAN_gap_with_the_coupling_eV": 2.66, "valence_top_at": "Γ", "conduction_bottom_at": "zone-boundary point k = (0.5, 0, 0)", "valence_spin_splitting_meV": 0, "valence_spin_splitting_coefficient_α_eV_Å": 0, "conduction_spin_splitting_meV": 0, "conduction_spin_splitting_coefficient_α_eV_Å": 0}, "structure": {"cell": {"a": 7.062, "b": 6.864, "c": 8.697, "beta": 107.27}, "sites": [["K", "2e", 0.2353, 0.25, 0.4356], ["Ac", "2e", 0.2666, 0.25, 0.9405], ["Sn", "2e", 0.7225, 0.25, 0.8047], ["S", "2e", 0.9205, 0.25, 0.0825], ["S", "2e", 0.9267, 0.25, 0.6349], ["S", "4f", 0.493, 0.5135, 0.7685]], "relaxed_in": "r²SCAN+rVV10", "starting_structure": "a calculated one from the Alexandria database"}, "ground_state": {"method": "r²SCAN+rVV10", "program": "dft", "energy_above_hull_meV_per_atom": 23, "magnetic_order": "none"}, "notes_on_the_results": {"notes": ["Without the coupling, neither edge is a threefold level that lies clear of the other bands, so no split-off energy is given."]}, "run_times": {"this_property": ["r²SCAN single point, 2 runs (14 atoms): 22 s (24 k-points) and 49 s (96 k-points) on 4 vCPUs (Intel Xeon).", "r²SCAN single point with band energies (14 atoms, 24 k-points, bands at 76 k-points): 14 s on 16 vCPUs (AMD EPYC).", "r²SCAN single point with band energies (14 atoms, 24 k-points, bands at 21 k-points): 27 s on 4 vCPUs (Intel Xeon).", "r²SCAN+SOC single point with band energies (14 atoms, 24 k-points, with a search for the band edges over many further k-points): 5.4 min on 16 vCPUs (AMD EPYC).", "Together these used 96 vCPU-minutes."]}}